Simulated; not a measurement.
{"formula": "Y3IrIn", "space_group": "Fmmm", "property": "electric field gradients and quadrupole couplings", "method": {"name": "r²SCAN", "program": "dft", "known_error": "These runs use the DFT code's usual PAW data, as the ground state did."}, "notes": ["The gradients are for atoms at rest. Vzz is the tensor's principal value of largest size. A coupling is the size of eQVzz/h, for the isotope's tabulated quadrupole moment Q (Stone, IAEA, INDC(NDS)-0833, 2021). A site's number counts its element's sites in the structure's order.", "Spin–orbit coupling is left out, which can move the gradients at and beside Ir and In. In our tests it moved some heavy elements' by next to nothing, and Bi's in Bi₂Se₃ by over half.", "The gradients are those of the magnetic state, whose order, uneven filling of the orbitals or slight distortion can give a site a gradient or an asymmetry that the structure's symmetry forbids. Where it makes a site's atoms differ, the largest is given. An NQR line leaves out the hyperfine field of that order, which would split it."], "caution": "Some of these results are doubtful; see the notes after them.", "values": {"sites": {"Y1": {"Vzz_1e21_V_per_m2": 6.08, "asymmetry": 0.41}, "Y2": {"Vzz_1e21_V_per_m2": 6.8, "asymmetry": 0.52}, "Ir": {"Vzz_1e21_V_per_m2": -3.8, "asymmetry": 0.3, "Vzz_axis": "along b", "isotope": "191Ir", "quadrupole_coupling_size_MHz": 74.9, "highest_NQR_line_MHz": 38.0}, "In": {"Vzz_1e21_V_per_m2": -1.29, "asymmetry": 0.91, "isotope": "115In", "quadrupole_coupling_size_MHz": 24.1, "highest_NQR_line_MHz": 3.73}}}, "structure": {"cell": {"a": 6.526, "b": 9.626, "c": 16.372}, "sites": [["Y", "8i", 0, 0, 0.2023], ["Y", "16m", 0, 0.192, 0.3907], ["Ir", "8f", 0.25, 0.25, 0.25], ["In", "8g", 0.2082, 0, 0]], "relaxed_in": "r²SCAN", "starting_structure": "a calculated one from the Alexandria database"}, "ground_state": {"method": "r²SCAN", "program": "dft", "energy_above_hull_meV_per_atom": 67, "magnetic_order": "ferromagnetic", "kind_of_order_is_decided_in_this_method": false}, "notes_on_the_results": {"notes": ["The gradient at Ir is less sure than the known error says.", "At Y1, Y2 and In, a coarser mesh of k-points may change the gradient by up to a quarter, or by 0.04 × 10²¹ V/m² where it is small.", "Where the asymmetry is near 1, Vzz's sign and axis say little.", "The remaining notes are on the crystal's structure and ground state.", "The crystal's relaxation began in space group P-1 with 10 atoms in the primitive cell, and ended within 0.03 Å of the higher symmetry of space group Fmmm.", "The magnetic order is undecided, since the lowest states are too close to rank with confidence. DFT often gives a metal weak moments that the real one lacks, so this one's may not be real."]}, "run_times": {"this_property": ["r²SCAN single point with electric field gradients (10 atoms, 1,764 k-points, spin-polarised): 3.5 min on 60 vCPUs (Intel Xeon).", "r²SCAN single point with electric field gradients on a coarser k-mesh as a check (10 atoms, 847 k-points, spin-polarised): 6.2 min on 16 vCPUs (Intel Xeon).", "Together these used 5.2 vCPU-hours."]}}